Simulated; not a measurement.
{"formula": "TbMo6Se8", "space_group": "R-3", "property": "electric field gradients and quadrupole couplings", "method": {"name": "r²SCAN", "program": "our DFT code", "known_error": "In our tests on 74 crystals, 83 quadrupole couplings of various elements lay typically 10% from the measured ones, and within 25% four times in five, though small ones can be far off."}, "notes": ["The gradients are for atoms at rest. Vzz is the tensor's principal value of largest size. A coupling is the size of eQVzz/h, for the isotope's tabulated quadrupole moment Q (Stone, IAEA, INDC(NDS)-0833, 2021). A site's number counts its element's sites in the structure's order.", "In our tests on five metals of lanthanides with 4f in the core, each relaxed in both codes, our DFT code's and VASP's gradients at atoms other than the lanthanide and Pt differed by up to a quarter, and small ones and their asymmetries by more.", "Any hyperfine field from the 4f moments of Tb is left out.", "The remaining notes are on the crystal's structure and ground state.", "Tb is calculated as trivalent, with its 4f electrons held in the core, so their moment and levels are left out. Its PAW file is pslibrary's, regenerated with an added f projector that was set by agreement with VASP."], "caution": "Some of these results are doubtful; see the notes after them.", "values": {"sites": {"Tb": {"Vzz_1e21_V_per_m2": null}, "Mo": {"Vzz_1e21_V_per_m2": -3.22, "asymmetry": 0.94, "Vzz_axis": "at 26° to its shortest bond (to Se)", "isotope": "95Mo", "quadrupole_coupling_size_MHz": 1.71, "highest_NQR_line_MHz": 0.457}, "Se1": {"Vzz_1e21_V_per_m2": 3.81, "asymmetry": 0.0}, "Se2": {"Vzz_1e21_V_per_m2": -9.25, "asymmetry": 0.29}}}, "structure": {"cell": {"a": 9.507, "c": 11.843}, "sites": [["Tb", "3a", 0, 0, 0], ["Mo", "18f", 0.0172, 0.1693, 0.4065], ["Se", "6c", 0, 0, 0.2375], ["Se", "18f", 0.0053, 0.627, 0.7487]], "relaxed_in": "r²SCAN", "starting_structure": "a calculated one from the Materials Project"}, "ground_state": {"method": "r²SCAN", "program": "our DFT code", "energy_above_hull_meV_per_atom": 10, "magnetic_order_without_4f_moments": "none"}, "notes_on_the_results": {"notes": ["In 10²¹ V/m², Vzz comes out as −16.2 (asymmetry 0.00) at Tb. That isn't given as a value, since the 4f electrons are frozen as a round shell, which leaves out their own gradient.", "By Löwdin's projections, Mo's d orbitals hold 5.24 electrons, and dxy + dx²−y² − (dxz + dyz)/2 − dz² is −0.04, with z along the axis of Vzz. These counts move charge from anions to cations, so they compare only between sites with like neighbours, and to about 0.03 electron. A positive imbalance makes Vzz more positive, but uneven p orbitals, which aren't counted, often outweigh it.", "At Se1 and Se2, a coarser mesh of k-points may change the gradient by up to a quarter, or by 0.04 × 10²¹ V/m² where it is small.", "Where the asymmetry is near 1, Vzz's sign and axis say little.", "The remaining notes are on the crystal's structure and ground state.", "The ground state's Fermi level lies about 0.2 eV below a gap of about 0.9 eV, with 1 hole between them for every 15 atoms."]}, "run_times": {"this_property": ["Our DFT code, r²SCAN single point with electric field gradients, 2 runs (15 atoms): 16 s (320 k-points) and 29 s (686 k-points) on 16 vCPUs (AMD EPYC).", "Our DFT code, r²SCAN single point (15 atoms, 320 k-points): 24 s on 16 vCPUs (AMD EPYC).", "Together these used 18 vCPU-minutes."]}}